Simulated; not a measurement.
{"material": "amorphous SiO₂/largely crystalline HfO₂ with an oxide layer of Te", "family": "dipole layers between amorphous silica and largely crystalline hafnia", "design": {"dopant": "Te", "codopant": null, "share": 50}, "added_cations_1e14_per_cm2": {"Te": 7.26}, "method": "Learned potentials made this structure. NEP89 quenched the two films, and PET-MAD relaxed them, and then, with every mass set to 25 u, melted the middle of the stack at 5000 K, held it at 3200 K for 4.5 ps, cooled it to 1400 K in 9 ps and then to 100 K, and relaxed it. r²SCAN at 500 eV (PAW, Γ point, dipole correction) then relaxed it for up to 12 steps, towards 0.12 eV/Å. Atoms tagged 0 stayed where the potentials put them, and those tagged 2 moved as one body. The undoped stacks' and crystalline oxides' values were calculated beforehand in the DFT code, with the same PAW files. A threshold shift is the vacuum step of a blank, which is the same stack with a layer of HfO₂, less this stack's.", "check_against_measurements": "This method missed its check: for six elements, differences between mean shifts were 0.32 V off, where 0.25 was allowed and predicting no change gives 0.44. That supports a large change's direction, and not its size. The other quantities are unchecked. No measured shift was compared for Te.", "limits": "There is no silicon channel, gate metal or fixed charge, and the layer was put at the interface by hand. The potentials have no explicit long-range electrostatics. PET-MAD's energies favour large dipoles more than r²SCAN's do, so it probably exaggerates differences between layers. The slab's free faces can set its gap. The melt's height is fixed by an assumed volume for each oxide, which the added thickness mostly repeats.", "note": "This is one small glass. Its step scatters from glass to glass by 0.6 to 1.2 V, depending on the layer, so only the mean of many is a prediction. A state's shares are as the DFT code divides it among the atoms, and another division would give other shares.", "zero_of_the_shifts": "The blank only adds HfO₂ to HfO₂, which should shift nothing, yet its vacuum step lies 0.26 ± 0.05 V from that of the stack with no layer, for an unknown cause. So the zero of these shifts is unsure by about that much, and those from the blank were mostly more negative than the measured ones.", "threshold_shift_of_all_cells_V": {"mean": -0.907, "standard_error": 0.072, "cells": 128, "mean_from_the_stack_with_no_layer": -0.642}, "r2SCAN": {"vacuum_step_hafnia_less_silica_eV": -1.692, "slab_gap_eV": 3.072, "highest_filled_state_shares": {"Si": 0.01, "O": 0.76, "Hf": 0.01, "Te": 0.22}, "lowest_empty_state_shares": {"Si": 0.0, "O": 0.4, "Hf": 0.07, "Te": 0.53}, "threshold_shift_V": 0.212, "largest_force_left_eV_per_angstrom": 0.099, "dopants": {"Te": {"effective_coordination_number": 3.63, "oxygen_bond_angstrom": 1.945, "share_of_its_oxygens_on_Si": 0.33, "share_of_its_oxygens_on_Hf": 0.48}}, "Si_O_Si_bridges": 42, "oxygens_on_one_Si": 12, "O_O_bonds": 0}, "structure_from_the_learned_potentials": {"cell_angstrom": [10.5, 10.5, 30.0], "elements": "Si O Si O O O O O O Si O O Si O O O Si O O O Si O O O Si O O O O O Si O Si Si Si Si Si Si O O O O O Si Si O O O Si O O Si O Si Si O O Si O Si O O O O Si O O O O O Si O O Hf O O O O O O O O Hf Hf O Hf O O Hf O O O O O O O O O Hf Hf Hf Hf Hf Hf Hf O Hf O O O O O Hf Hf Hf Hf O O O Hf O O O Hf O O O Hf O O O O O Hf Hf O O O O Hf O Hf O O O O O Te Te O O O O Te Te Te O O O O O Te O O Te Te O O", "tags": "001010011000010001111111000001010000111000110110110101100110010001101110211221221112112121212112221212111221111211212211222211222212122112121221111111111111111111111111", "positions_angstrom": [[4.132, 8.754, 5.93], [2.688, 8.373, 5.229], [1.422, 9.289, 11.416], [7.721, 10.191, 6.292], [8.302, 8.66, 12.383], [3.812, 10.216, 6.538], [1.936, 1.716, 6.049], [3.048, 2.263, 10.801], [9.5, 9.061, 14.791], [5.612, 3.394, 6.642], [0.353, 2.418, 8.139], [10.269, 0.332, 6.645], [8.254, 7.881, 8.466], [7.203, 4.688, 10.048], [8.756, 3.938, 7.901], [3.432, 5.638, 8.349], [9.342, 2.672, 8.732], [2.849, 8.739, 12.054], [2.58, 2.01, 13.655], [6.256, 2.286, 10.515], [4.08, 7.88, 11.368], [4.64, 4.448, 10.385], [8.088, 4.364, 12.481], [1.547, 6.044, 9.964], [0.407, 1.832, 6.6], [3.043, 1.366, 8.318], [9.001, 9.326, 8.449], [4.945, 4.82, 6.219], [0.233, 7.231, 5.55], [0.506, 8.182, 10.627], [9.237, 6.753, 5.989], [3.58, 7.806, 9.814], [8.638, 3.799, 6.274], [2.546, 6.866, 8.974], [3.883, 5.871, 6.794], [1.753, 7.31, 6.076], [0.392, 6.575, 10.979], [4.992, 2.716, 16.488], [5.649, 8.334, 11.549], [9.83, 2.774, 5.773], [2.514, 5.866, 5.898], [5.71, 3.415, 8.247], [9.28, 3.111, 10.295], [9.395, 9.562, 13.254], [7.04, 8.724, 6.073], [5.264, 3.768, 15.315], [0.374, 9.792, 12.575], [8.46, 1.379, 8.254], [5.945, 3.706, 9.799], [1.873, 10.453, 10.355], [4.424, 7.41, 6.819], [7.207, 8.713, 11.149], [5.634, 8.903, 5.268], [4.194, 4.83, 11.871], [8.544, 4.47, 10.941], [9.16, 6.843, 7.612], [8.917, 5.226, 5.561], [3.12, 0.936, 9.898], [7.765, 7.692, 10.003], [3.354, 1.25, 6.75], [6.888, 8.104, 7.594], [9.558, 5.72, 10.673], [7.098, 3.296, 5.977], [4.581, 2.198, 6.238], [8.854, 0.055, 7.404], [4.553, 0.266, 10.339], [0.384, 3.868, 13.286], [1.863, 7.658, 7.696], [5.35, 4.165, 12.802], [4.088, 6.427, 12.092], [5.925, 0.812, 11.061], [8.114, 7.74, 5.326], [9.143, 1.566, 24.717], [7.055, 1.262, 18.006], [10.32, 8.195, 20.175], [6.334, 1.563, 24.767], [9.144, 5.068, 24.715], [2.731, 8.602, 21.094], [1.404, 3.314, 22.956], [3.899, 8.564, 24.718], [5.716, 5.781, 17.186], [7.885, 4.939, 21.167], [1.824, 1.578, 19.267], [10.438, 10.312, 24.344], [7.986, 4.723, 16.734], [4.32, 3.389, 20.675], [3.894, 1.57, 24.713], [2.776, 5.101, 21.078], [7.771, 1.565, 23.244], [5.384, 1.778, 20.792], [3.935, 6.813, 22.758], [0.954, 1.944, 17.532], [9.15, 8.566, 24.718], [9.874, 5.788, 14.942], [8.332, 9.996, 18.852], [3.891, 5.068, 24.719], [6.333, 5.064, 24.768], [3.929, 3.321, 22.758], [9.293, 9.255, 16.785], [5.188, 6.814, 24.344], [6.68, 8.701, 19.375], [2.523, 5.066, 23.242], [9.09, 3.39, 20.587], [9.011, 6.653, 20.575], [3.977, 6.997, 20.527], [6.654, 3.315, 22.954], [10.441, 6.815, 24.34], [7.312, 6.79, 19.326], [6.715, 8.566, 17.117], [8.478, 1.489, 21.083], [2.943, 3.35, 19.205], [9.18, 3.313, 22.76], [6.916, 4.829, 18.634], [1.523, 8.823, 19.293], [7.771, 5.065, 23.244], [4.349, 0.046, 20.64], [9.183, 10.313, 22.76], [1.084, 5.065, 24.765], [0.111, 5.355, 21.005], [9.298, 10.167, 20.662], [1.084, 1.564, 24.771], [6.34, 8.566, 24.77], [6.657, 10.314, 22.952], [5.183, 3.315, 24.342], [9.132, 7.278, 17.181], [5.795, 0.037, 19.019], [6.659, 6.816, 22.957], [5.191, 10.313, 24.342], [1.407, 10.315, 22.956], [3.934, 10.311, 22.761], [7.974, 8.578, 21.096], [9.184, 6.816, 22.758], [2.688, 4.348, 12.266], [2.526, 8.566, 23.244], [2.52, 1.565, 23.245], [2.852, 1.557, 21.132], [5.235, 5.113, 20.069], [1.41, 6.816, 22.95], [3.435, 2.22, 16.563], [10.434, 3.313, 24.344], [8.301, 0.566, 16.532], [7.776, 8.565, 23.245], [1.09, 8.563, 24.767], [0.526, 3.038, 20.091], [5.864, 1.341, 16.289], [4.761, 7.849, 18.674], [5.898, 0.872, 12.707], [7.058, 0.742, 14.32], [1.669, 2.671, 12.177], [7.861, 2.902, 19.003], [8.714, 0.565, 13.312], [0.657, 6.534, 12.566], [5.632, 3.12, 17.952], [5.18, 7.505, 16.855], [6.773, 4.347, 14.049], [1.416, 4.845, 19.663], [0.594, 9.264, 17.55], [2.368, 6.923, 19.217], [0.576, 0.169, 20.034], [5.287, 8.642, 20.872], [1.46, 3.978, 15.764], [9.683, 5.492, 16.948], [2.991, 10.382, 19.073], [9.108, 5.132, 19.028], [1.07, 5.404, 14.125], [1.684, 2.124, 15.753], [7.51, 2.59, 14.304], [7.095, 10.254, 10.64]]}, "structure_after_r2SCAN": {"cell_angstrom": [10.5, 10.5, 30.0], "elements": "Si O Si O O O O O O Si O O Si O O O Si O O O Si O O O Si O O O O O Si O Si Si Si Si Si Si O O O O O Si Si O O O Si O O Si O Si Si O O Si O Si O O O O Si O O O O O Si O O Hf O O O O O O O O Hf Hf O Hf O O Hf O O O O O O O O O Hf Hf Hf Hf Hf Hf Hf O Hf O O O O O Hf Hf Hf Hf O O O Hf O O O Hf O O O Hf O O O O O Hf Hf O O O O Hf O Hf O O O O O Te Te O O O O Te Te Te O O O O O Te O O Te Te O O", "tags": "001010011000010001111111000001010000111000110110110101100110010001101110211221221112112121212112221212111221111211212211222211222212122112121221111111111111111111111111", "positions_angstrom": [[4.132, 8.754, 5.93], [2.688, 8.373, 5.229], [1.421, 9.312, 11.385], [7.721, 10.191, 6.292], [8.282, 8.682, 12.332], [3.812, 10.216, 6.538], [1.936, 1.716, 6.049], [3.14, 2.254, 10.797], [9.458, 9.064, 14.688], [5.612, 3.394, 6.642], [0.353, 2.418, 8.139], [10.269, 0.332, 6.645], [8.254, 7.881, 8.466], [7.208, 4.712, 10.036], [8.756, 3.938, 7.901], [3.432, 5.638, 8.349], [9.342, 2.672, 8.732], [2.843, 8.759, 12.04], [2.367, 2.045, 13.508], [6.26, 2.31, 10.485], [4.074, 7.894, 11.358], [4.631, 4.505, 10.308], [8.041, 4.327, 12.465], [1.537, 6.054, 9.962], [0.407, 1.832, 6.6], [3.043, 1.366, 8.318], [9.001, 9.326, 8.449], [4.945, 4.82, 6.219], [0.233, 7.231, 5.55], [0.509, 8.213, 10.579], [9.237, 6.753, 5.989], [3.576, 7.809, 9.808], [8.638, 3.799, 6.274], [2.546, 6.866, 8.974], [3.883, 5.871, 6.794], [1.753, 7.31, 6.076], [0.382, 6.611, 10.962], [4.765, 2.662, 16.269], [5.637, 8.36, 11.538], [9.83, 2.774, 5.773], [2.514, 5.866, 5.898], [5.71, 3.415, 8.247], [9.278, 3.119, 10.293], [9.37, 9.602, 13.169], [7.04, 8.724, 6.073], [5.085, 3.704, 15.106], [0.358, 9.831, 12.519], [8.46, 1.379, 8.254], [5.947, 3.735, 9.786], [1.886, 10.487, 10.347], [4.424, 7.41, 6.819], [7.188, 8.732, 11.107], [5.634, 8.903, 5.268], [4.173, 4.848, 11.796], [8.538, 4.473, 10.942], [9.16, 6.843, 7.612], [8.917, 5.226, 5.561], [3.156, 0.932, 9.88], [7.751, 7.689, 9.992], [3.354, 1.25, 6.75], [6.888, 8.104, 7.594], [9.551, 5.738, 10.701], [7.098, 3.296, 5.977], [4.581, 2.198, 6.238], [8.854, 0.055, 7.404], [4.581, 0.245, 10.269], [0.282, 3.974, 12.932], [1.863, 7.658, 7.696], [5.332, 4.124, 12.663], [4.093, 6.44, 12.087], [5.928, 0.829, 11.009], [8.114, 7.74, 5.326], [8.988, 1.546, 24.456], [6.846, 1.253, 17.78], [10.148, 8.178, 19.928], [6.179, 1.544, 24.507], [8.989, 5.048, 24.454], [2.584, 8.601, 20.842], [1.249, 3.295, 22.695], [3.744, 8.544, 24.458], [5.539, 5.764, 16.92], [7.72, 4.923, 20.915], [1.647, 1.548, 19.003], [10.283, 10.293, 24.083], [7.836, 4.734, 16.5], [4.137, 3.345, 20.411], [3.739, 1.551, 24.452], [2.598, 5.069, 20.818], [7.616, 1.545, 22.984], [5.211, 1.747, 20.533], [3.78, 6.794, 22.498], [0.726, 1.834, 17.294], [8.995, 8.546, 24.457], [9.751, 5.788, 14.748], [8.169, 9.979, 18.597], [3.736, 5.048, 24.458], [6.178, 5.044, 24.508], [3.774, 3.302, 22.498], [9.142, 9.229, 16.638], [5.033, 6.795, 24.083], [6.518, 8.668, 19.124], [2.368, 5.046, 22.982], [8.915, 3.375, 20.323], [8.856, 6.634, 20.32], [3.822, 6.957, 20.251], [6.499, 3.295, 22.694], [10.286, 6.795, 24.079], [7.155, 6.758, 19.065], [6.588, 8.526, 16.882], [8.302, 1.468, 20.817], [2.75, 3.329, 18.948], [9.025, 3.294, 22.5], [6.733, 4.817, 18.375], [1.366, 8.806, 19.08], [7.616, 5.045, 22.983], [4.173, 0.004, 20.384], [9.028, 10.294, 22.499], [0.929, 5.046, 24.505], [-0.046, 5.332, 20.76], [9.13, 10.154, 20.409], [0.929, 1.544, 24.511], [6.185, 8.546, 24.509], [6.502, 10.294, 22.691], [5.028, 3.295, 24.081], [9.027, 7.246, 16.995], [5.631, -0.003, 18.794], [6.504, 6.796, 22.697], [5.036, 10.293, 24.082], [1.252, 10.296, 22.695], [3.779, 10.292, 22.5], [7.806, 8.562, 20.839], [9.029, 6.796, 22.497], [2.661, 4.374, 12.161], [2.371, 8.546, 22.983], [2.365, 1.546, 22.984], [2.692, 1.548, 20.87], [5.047, 5.098, 19.81], [1.255, 6.797, 22.689], [3.192, 2.224, 16.335], [10.279, 3.294, 24.084], [8.11, 0.566, 16.292], [7.62, 8.545, 22.984], [0.936, 8.544, 24.506], [0.347, 3.019, 19.824], [5.622, 1.268, 16.113], [4.601, 7.811, 18.39], [5.852, 0.878, 12.638], [7.018, 0.71, 14.25], [1.62, 2.736, 11.959], [7.663, 2.895, 18.754], [8.684, 0.596, 13.257], [0.683, 6.646, 12.55], [5.421, 3.094, 17.727], [5.051, 7.492, 16.582], [6.679, 4.304, 13.972], [1.24, 4.814, 19.41], [0.45, 9.264, 17.342], [2.2, 6.91, 18.974], [0.423, 0.152, 19.829], [5.123, 8.592, 20.609], [1.048, 3.773, 15.494], [9.54, 5.464, 16.723], [2.832, 10.367, 18.816], [8.948, 5.093, 18.789], [0.96, 5.353, 13.994], [1.464, 1.961, 15.513], [7.405, 2.567, 14.311], [7.098, 10.268, 10.588]]}, "run_times": ["melt and quench of 2 cells with the learned potential PET-MAD, 64 runs (168 atoms): 2,813 to 6,024 s each on 4 vCPUs (AMD EPYC, Intel Xeon).", "r²SCAN relaxation, 128 runs (168 atoms): 122 to 810 s each on 16 vCPUs (AMD EPYC, Intel Xeon).", "HSE06 single point, 4 runs (168 atoms): 427 to 714 s each on 16 vCPUs (AMD EPYC, Intel Xeon)."]}